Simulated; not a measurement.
{"property": "binding energies and charge levels of a defect pair", "host": "wurtzite AlN", "formula": "AlN", "space_group": "P6_3mc", "defect": "Mg on a site of Al next to Si on a site of Al", "symbol": "Mg_Al–Si_Al", "method": "The defects' values and the gaps are calculated by DFT, and not measured. The main ones are the hybrid HSE06's, with PBE0's and r²SCAN's beside them where those were obtained. The program is the DFT code, a plane-wave PAW code, at 420 eV, with one mean-value k-point in each supercell. In every functional the cell is held at r²SCAN's lattice, and the host's sites and the distances between them are r²SCAN's. At each charge r²SCAN relaxed many starts in the small cell (sites, bonds made or broken, spins and random moves), and the best of those in the main cell. HSE06 then relaxed the best few at the charges that might be stable, with further starts where a carrier might settle on one atom. PBE0, whose gap is wider, relaxed HSE06's lowest states again. Charged cells have Kumagai and Oba's correction (Phys. Rev. B 89, 195205), by our own code, with the static permittivity. Band edges are the perfect crystal's in the same functional, a hybrid's from a coarse mesh plus r²SCAN's change to a fine one, and they aren't shifted to the measured gap. As a check of the size, r²SCAN's lowest structures were relaxed again in the large cell. There is no spin–orbit coupling, dispersion term or vibrational energy. Each run's spin is collinear and fixed. Open shells with no net spin were tried only on dangling bonds in a covalent crystal, or where some moments had turned over by themselves. Holes on separate anions were mostly tried only with parallel spins, so their net spin is undecided.", "known_error": "Against 60 measured levels of pairs, most of them in Si and none a deep one in an oxide, this method's HSE06 missed by 0.09 eV on average and by at most 0.42, so close levels or spins may be in the wrong order, and 14 of the 60 came out metastable or at or beyond a band's edge. Against 18 measured binding energies HSE06 missed by 0.21 eV on average and by at most 0.74, nearly always binding too strongly. Other functionals' values weren't checked against measurements. Levels in wide-gap oxides and nitrides are probably less sure, since they move with the share of exact exchange. The large cell moved about 95% of r²SCAN's levels and bindings by 0.09 eV or less, though it tends to move a layered host's further. Searching 61 defects again, with three times the random moves, found a lower state in HSE06 for 5 of them, by 0.2 to 0.5 eV, and at 7 of 183 stable charges.", "definitions": "The two parts are nearest neighbours of their kinds of site, and an interstitial lies beside its partner or on an atom beside it. A binding energy is the separate parts' energy less the pair's, so it's positive where they attract. At a fixed charge the parts share it in the cheapest way that their counted states allow, which may leave a hole (h⁺) or an electron (e⁻) to the crystal. At a given Fermi level each has its own stable charge, and electrons come and go at that level. A neutral defect is the lowest of its neutral state and its charged ones with their carriers given to the crystal, at the band's edge or self-trapped. Each charge has the lowest sites, shape and spin that were found for it, so a level may join states on unlike sites. Levels are thermodynamic. Stable charges, structures and unlabelled values are HSE06's. A level at or just beyond an edge is of a localised state, and may lie inside the real gap, above all where HSE06's is too narrow. Another functional's values are for the same charges, from its own valence band, and may lie outside its own gap. They're left out where no such state was obtained in it, or its lowest isn't counted. A state isn't counted if a carrier has over 30% of its weight spread on the far half of the atoms, so shallow, hydrogen-like levels are missing, and such a donor or acceptor shows as charged across the gap. Nor is one in which the host breaks down at an extreme charge, by joining its anions with more holes than the parts bring or by further atoms leaving their sites, though most that have a milder charge's shape do count, as do most pairs with v_O at +2. Such states weren't searched in full. A state's energy is its cell's less the perfect cell's, with its electrons exchanged at the valence band's top and no reservoir for its atoms. Its nearest atoms are in Å from its middle. An atom's moment is the spin in its share of the cell, which can be a neighbour's dangling bond's. A small v is a vacancy.", "notes_with_values_in_HSE06_unless_they_name_another_method": [], "band_gap_eV": {"HSE06": 5.6, "PBE0": 6.32, "r2SCAN": 4.88}, "binding_energies": {"at_fixed_charge": [{"reaction": "Mg_Al(0) + Si_Al(+1) → Mg_Al–Si_Al(+1)", "binding_eV": {"HSE06": 0.22, "PBE0": 0.21, "r2SCAN": 0.23, "r2SCAN_in_the_large_cell": 0.23}}, {"reaction": "Mg_Al(-1) + Si_Al(+1) → Mg_Al–Si_Al(0)", "binding_eV": {"HSE06": 0.67, "PBE0": 0.67, "r2SCAN": 0.66, "r2SCAN_in_the_large_cell": 0.64}}], "by_fermi_level_in_HSE06": [{"fermi_level": "the valence band's top", "reaction": "Mg_Al(0) + Si_Al(+1) → Mg_Al–Si_Al(+1)", "binding_eV": {"HSE06": 0.22}}, {"fermi_level": "mid-gap", "reaction": "Mg_Al(-1) + Si_Al(+1) → Mg_Al–Si_Al(0)", "binding_eV": {"HSE06": 0.67}}, {"fermi_level": "the conduction band's bottom", "reaction": "Mg_Al(-1) + Si_Al(-1) → Mg_Al–Si_Al(0) + 2 e⁻", "binding_eV": {"HSE06": 0.54}}], "between_neutral_defects_in_HSE06": {"binding_eV": {"HSE06": 5.59}, "with_their_carriers_in_the_crystal": ["Si_Al(+1)"]}, "further_apart_in_r2SCAN": {"charge": 0, "about": "Some pairings beyond nearest neighbours, on the nearest pair's kinds of site, each relaxed once at its spin, with no search. A negative energy means that it's bound more strongly.", "pairings": [{"sites_apart_Å": 4.37, "energy_above_the_nearest_pair_eV": {"r2SCAN": 0.25}}, {"sites_apart_Å": 4.37, "energy_above_the_nearest_pair_eV": {"r2SCAN": 0.26}}, {"sites_apart_Å": 4.37, "energy_above_the_nearest_pair_eV": {"r2SCAN": 0.27}}]}}, "stable_charges_in_HSE06": [1, 0], "charge_transition_levels": [{"transition": "(+1/0)", "above_valence_band_eV": {"HSE06": 0.22, "PBE0": 0.59, "r2SCAN": -0.14, "r2SCAN_in_the_large_cell": -0.1}, "below_conduction_band_in_HSE06_eV": 5.37}], "parts_alone": {"Mg_Al": {"stable_charges_in_HSE06": [0, -1], "charge_transition_levels": [{"transition": "(0/-1)", "above_valence_band_eV": {"HSE06": 0.68, "PBE0": 1.04, "r2SCAN": 0.29, "r2SCAN_in_the_large_cell": 0.3}, "below_conduction_band_in_HSE06_eV": 4.92}]}, "Si_Al": {"stable_charges_in_HSE06": [1, -1], "charge_transition_levels": [{"transition": "(+1/-1)", "above_valence_band_eV": {"HSE06": 5.54, "PBE0": 5.92, "r2SCAN": 4.95, "r2SCAN_in_the_large_cell": 4.95}, "below_conduction_band_in_HSE06_eV": 0.06}], "levels_of_metastable_charges_between": [{"transition": "(0/-1)", "above_valence_band_eV": {"HSE06": 5.4, "PBE0": 5.77, "r2SCAN": 4.88, "r2SCAN_in_the_large_cell": 4.88}, "below_conduction_band_in_HSE06_eV": 0.2}]}}, "states": [{"method": "HSE06", "charge": 2, "stable_for_fermi_levels_eV": null, "net_spin_μB": 2, "structure": "One Mg lies on a 4-fold site of Al, with 4 N at 2.00 to 2.16 Å. One Si lies on a 4-fold site of Al, with 4 N at 1.74 to 1.79 Å. Those two atoms are 3.10 Å apart. Its largest moments, in μB, are 0.57 on N, 0.52 on N and 0.36 on N.", "energy_eV": {"HSE06": -1482.618}, "of_which_Kumagai_Oba_correction_eV": 0.801}, {"method": "HSE06", "charge": 1, "stable_for_fermi_levels_eV": [0.0, 0.22], "net_spin_μB": 1, "structure": "One Mg lies on a 4-fold site of Al, with 4 N at 1.98 to 2.24 Å. One Si lies on a 4-fold site of Al, with 4 N at 1.73 to 1.79 Å. Those two atoms are 3.13 Å apart. Its largest moments, in μB, are 0.66 on N.", "energy_eV": {"HSE06": -1483.041}, "of_which_Kumagai_Oba_correction_eV": 0.218, "nearest_atoms": ["Mg -1.56 0.01 -0.07", "Si 1.56 -0.01 0.07", "N 0.19 -0.90 -0.51", "N 3.03 -0.83 -0.49", "N 1.55 1.68 -0.49", "N 1.55 0.01 1.86", "N -1.57 1.93 -0.53", "N -3.23 -0.96 -0.53", "N -1.57 0.01 2.17"], "next_state_found": {"method": "HSE06", "higher_by_eV": {"HSE06": 0.08}, "net_spin_μB": 1, "structure": "One Mg lies on a 4-fold site of Al, with 4 N at 1.98 to 2.18 Å. One Si lies on a 4-fold site of Al, with 4 N at 1.74 to 1.79 Å. Those two atoms are 3.06 Å apart. Its largest moments, in μB, are 0.68 on N."}}, {"method": "HSE06", "charge": 0, "stable_for_fermi_levels_eV": [0.22, 5.6], "net_spin_μB": 0, "structure": "One Mg lies on a 4-fold site of Al, with 4 N at 2.01 to 2.07 Å. One Si lies on a 4-fold site of Al, with 4 N at 1.73 to 1.79 Å. Those two atoms are 3.13 Å apart.", "energy_eV": {"HSE06": -1482.816}, "of_which_Kumagai_Oba_correction_eV": 0, "nearest_atoms": ["Mg -1.56 0.01 0.00", "Si 1.56 -0.01 0.00", "N 0.20 -0.90 -0.59", "N 3.04 -0.83 -0.55", "N 1.56 1.68 -0.55", "N 1.56 0.00 1.79", "N -1.56 1.93 -0.62", "N -3.22 -0.96 -0.62", "N -1.55 0.01 2.04"], "next_state_found": {"method": "HSE06", "higher_by_eV": {"HSE06": 0.06}, "net_spin_μB": 0, "structure": "One Mg lies on a 4-fold site of Al, with 4 N at 2.01 to 2.10 Å. One Si lies on a 4-fold site of Al, with 4 N at 1.74 to 1.79 Å. Those two atoms are 3.11 Å apart."}}, {"method": "HSE06", "charge": -1, "stable_for_fermi_levels_eV": null, "net_spin_μB": 1, "structure": "One Mg lies on a 4-fold site of Al, with 4 N at 2.01 to 2.08 Å. One Si lies on a 4-fold site of Al, with 4 N at 1.81 to 1.82 Å. Those two atoms are 3.24 Å apart. Its largest moments, in μB, are 0.23 on Si.", "energy_eV": {"HSE06": -1476.702}, "of_which_Kumagai_Oba_correction_eV": 0.168}, {"method": "HSE06", "charge": -2, "stable_for_fermi_levels_eV": null, "net_spin_μB": 0, "structure": "One Mg lies on a 4-fold site of Al, with 4 N at 2.02 to 2.06 Å. One Si lies 0.67 Å from a 4-fold site of Al, with 3 N at 1.77 to 1.81 Å and 2 Al at 2.44 to 2.46 Å. Those two atoms are 2.80 Å apart.", "energy_eV": {"HSE06": -1470.873}, "of_which_Kumagai_Oba_correction_eV": 0.732}], "search": {"charges_tried": [-2, -1, 0, 1, 2, 3, 4], "r2SCAN_relaxations_in_the_small_cell": 442, "r2SCAN_relaxations_in_the_main_cell": 32, "HSE06_relaxations": 15}, "host_crystal": {"lattice": "relaxed in r²SCAN", "primitive_cell_Å": ["3.1066 0.0000 0.0000", "-1.5533 2.6904 0.0000", "0.0000 0.0000 4.9785"], "atoms_Å": ["Al 0.0000 1.7936 0.0010", "Al 1.5533 0.8968 2.4902", "N 0.0000 1.7936 1.9008", "N 1.5533 0.8968 4.3900"], "static_permittivity_in_r2SCAN_xx_yy_zz": [7.7, 7.7, 9.1], "supercells": {"small": {"atoms": 72, "nearest_image_Å": 9.6}, "main": {"atoms": 160, "nearest_image_Å": 12.4, "matrix": [[-4, 0, 0], [1, -2, 2], [2, 5, 0]], "k_point": [0.188, 0.145, 0.25]}, "large": {"atoms": 320, "nearest_image_Å": 15.9}}}, "run_times": ["search of many r²SCAN relaxations, four at a time, in the small cell, 11 runs (72 atoms): 342 to 1,424 s each on 16 vCPUs (AMD EPYC).", "r²SCAN relaxation, in the main cell, 36 runs: 26 to 134 s each on 8 vCPUs (AMD EPYC).", "HSE06 band edges, in the primitive cell (4 atoms): 8 s on 32 vCPUs (AMD EPYC).", "r²SCAN band edges, in the primitive cell, 2 runs (4 atoms): 6 to 10 s each on 32 vCPUs (AMD EPYC).", "HSE06 relaxation, in the main cell, 16 runs: 5 to 12 s each on one H100.", "r²SCAN relaxation, in the large cell: 29 s on 32 vCPUs (AMD EPYC).", "r²SCAN relaxation, in the large cell, 2 runs: 4 to 7 s each on one H100.", "PBE0 relaxation, in the main cell, 3 runs: 4 to 8 s each on one H100.", "PBE0 band edges, in the primitive cell (4 atoms): 9 s on 32 vCPUs (AMD EPYC)."]}